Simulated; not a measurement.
{"formula": "BiCuS3", "space_group": "Pnma", "property": "band gap under pressure", "method": {"name": "r²SCAN, from cells of slightly less and more volume with the shape and atoms relaxed, at 0 K", "program": "dft", "known_error": "In our tests of r²SCAN on nine mostly stiff crystals without moments, the gap's dE/d ln V was on average 1.0 eV from the measured one and its dE/dP 7 meV per GPa, though a soft crystal's error per GPa can be many times that."}, "notes": ["The remaining notes are on the crystal's structure and ground state.", "The ground state's two gaps alone don't show whether spin–orbit coupling has inverted the bands.", "r²SCAN puts Cu's and Ag's filled d levels too high, so such a compound's gap is typically 0.6 to 1.1 eV too narrow, and can close.", "With spin–orbit coupling a gap in r²SCAN is usually too narrow, unless the bands are inverted, so it needn't be nearer the real one than the gap without."], "caution": "Some of these results are doubtful; see the notes after them.", "structure": {"cell": {"a": 6.484, "b": 10.592, "c": 6.609}, "sites": [["Bi", "4a", 0, 0, 0], ["Cu", "4c", 0.1889, 0.25, 0.3977], ["S", "4c", 0.0471, 0.25, 0.0874], ["S", "8d", 0.08, 0.0699, 0.5824]], "relaxed_in": "r²SCAN", "starting_structure": "a calculated one from the Alexandria database"}, "values": {"gap_slope_with_pressure_meV_per_GPa": -29.7, "gap_slope_with_log_volume_eV": 1.16, "least_direct_gap_slope_with_log_volume_eV": -0.22, "hydrostatic_bulk_modulus_GPa": 39.0}, "ground_state": {"method": "r²SCAN", "program": "dft", "energy_above_hull_meV_per_atom": 108, "band_gap_eV": 0.45, "band_gap_with_spin_orbit_eV": 0.2, "magnetic_order": "none"}, "notes_on_the_results": {"notes": ["With 2% less and more volume (steps of 0.02 in ln V), and the shape and atoms relaxed, the pressure changes by +0.82 and −0.74 GPa, which is a bulk modulus of 39.0 GPa. Each 1% of volume changes a by 0.57%, b by 0.19% and c by 0.24%.", "The r²SCAN gap changes by −25 meV when squeezed and by +21 meV when stretched, so dE/d ln V is 1.16 eV and dE/dP is −29.7 meV per GPa.", "The least direct gap changes by +4 meV when squeezed and by −4 meV when stretched, so its dE/d ln V is −0.22 eV and its dE/dP is 5.5 meV per GPa.", "A slope of under 1 eV in the volume is within the method's error, so even its sign is unsure.", "Spin–orbit coupling more than halves the gap in r²SCAN, so these values, which leave it out, may be far off."]}, "run_times": {"this_property": ["r²SCAN relaxation in a fixed cell, 8 runs (20 atoms, 90 k-points): from 15 s (3 steps) to 46 s (6 steps) on 16 vCPUs, summing to 3.6 min.", "r²SCAN single point with band energies, 3 runs (20 atoms, 75 k-points, bands at 30 k-points): 15 to 16 s each on 16 vCPUs (Intel Xeon), summing to 46 s.", "Together these used 70 vCPU-minutes."]}}